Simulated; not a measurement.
{"formula": "PbPuV2O8", "space_group": "C2/m", "property": "electric field gradients and quadrupole couplings", "method": {"name": "r²SCAN+U (U = 1 eV on Pu and 1 eV on V)", "program": "dft", "known_error": "In our tests on 74 crystals, none a known magnet or with a U, 83 quadrupole couplings lay typically 10% from the measured ones, but small ones can be far off, and in four salts with nearly degenerate d orbitals Fe's Mössbauer splittings were mostly 1.6 to 3 times too large."}, "notes": ["The gradients are for atoms at rest. Vzz is the tensor's principal value of largest size. A coupling is the size of eQVzz/h, for the isotope's tabulated quadrupole moment Q (Stone, IAEA, INDC(NDS)-0833, 2021). A site's number counts its element's sites in the structure's order.", "Spin–orbit coupling is left out, which can move the gradients at and beside Pb and Pu. In our tests it moved some heavy elements' by next to nothing, and Bi's in Bi₂Se₃ by over half.", "We haven't compared a gradient at Pb with measurement, so the known error doesn't cover it.", "The gradients are those of the magnetic state, whose order, uneven filling of the orbitals or slight distortion can give a site a gradient or an asymmetry that the structure's symmetry forbids. Where it makes a site's atoms differ, the largest is given. An NQR line leaves out the hyperfine field of that order, which would split it.", "The remaining notes are on the crystal's structure and ground state.", "r²SCAN+U can choose the wrong magnetic order, or give one to a crystal that really has none."], "caution": "Some of these results are doubtful; see the notes after them.", "values": {"sites": {"Pb": {"Vzz_1e21_V_per_m2": 13.5, "asymmetry": 0.99}, "Pu": {"Vzz_1e21_V_per_m2": null}, "V": {"Vzz_1e21_V_per_m2": 2.28, "asymmetry": 0.55, "Vzz_axis": "at 78° to its shortest bond (to O)", "isotope": "51V", "quadrupole_coupling_size_MHz": 2.87, "highest_NQR_line_MHz": 0.595}, "O1": {"Vzz_1e21_V_per_m2": 2.31, "asymmetry": 0.01, "isotope": "17O", "quadrupole_coupling_size_MHz": 1.43, "highest_NQR_line_MHz": 0.428}, "O2": {"Vzz_1e21_V_per_m2": 1.45, "asymmetry": 0.61, "isotope": "17O", "quadrupole_coupling_size_MHz": 0.899, "highest_NQR_line_MHz": 0.254}, "O3": {"Vzz_1e21_V_per_m2": 2.56, "asymmetry": 0.64, "isotope": "17O", "quadrupole_coupling_size_MHz": 1.58, "highest_NQR_line_MHz": 0.444}}}, "structure": {"cell": {"a": 8.76, "b": 5.85, "c": 7.658, "beta": 89.97}, "sites": [["Pb", "2a", 0, 0, 0], ["Pu", "2c", 0, 0, 0.5], ["V", "4i", 0.3699, 0, 0.26], ["O", "4i", 0.2437, 0, 0.4298], ["O", "4i", 0.2826, 0, 0.0697], ["O", "8j", 0.0212, 0.2495, 0.7225]], "relaxed_in": "r²SCAN+U (U = 1 eV on Pu and 1 eV on V)", "starting_structure": "a calculated one from the Alexandria database"}, "ground_state": {"method": "r²SCAN+U", "program": "dft", "energy_above_hull_meV_per_atom": 28, "magnetic_order": "ferromagnetic", "kind_of_order_is_decided_in_this_method": false}, "notes_on_the_results": {"notes": ["In 10²¹ V/m², Vzz comes out as −61.2 (asymmetry 0.32) at Pu. That isn't given as a value, since the f shell may be partly filled, and this calculation can't be relied on for which of its orbitals are filled.", "By Löwdin's projections, V's d orbitals hold 3.24 electrons, and dxy + dx²−y² − (dxz + dyz)/2 − dz² is +0.07, with z along the axis of Vzz. These counts move charge from anions to cations, so they compare only between sites with like neighbours, and to about 0.03 electron. A positive imbalance makes Vzz more positive, but uneven p orbitals, which aren't counted, often outweigh it.", "Where the asymmetry is near 1, Vzz's sign and axis say little.", "The remaining notes are on the crystal's structure and ground state.", "Another structure of this formula, one built by analogy with a form of PbThV₂O₈, in space group I-4m2, lies 15 meV per atom below the crystal.", "The ground state's moments on plutonium are the spins alone, without the orbital moments that spin–orbit coupling brings. The real moments on plutonium, and their order, may be quite different, or they may vanish.", "The magnetic order is undecided, since the lowest states are too close to rank with confidence.", "The electrons with a U may settle in several states, and this is the lowest that a search found in this cell."]}, "run_times": {"this_property": ["r²SCAN+U single point with electric field gradients (12 atoms, 256 k-points, spin-polarised): 19 s on 16 vCPUs (AMD EPYC).", "r²SCAN+U single point (12 atoms, 256 k-points, spin-polarised): 68 s on 16 vCPUs (Intel Xeon).", "Together these used 23 vCPU-minutes."]}}